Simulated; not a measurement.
{"property": "capture of carriers at a defect's level", "host": "Hf₀.₅Zr₀.₅O₂ in hafnia's polar orthorhombic form, with Hf and Zr in alternate (001) planes", "formula": "HfZrO4", "space_group": "Pc", "defect": "W on a site of Hf next to an interstitial O", "symbol": "W_Hf–O_i", "level": "(+2/+1)", "method": "Every value is calculated by DFT, and not measured, in our plane-wave PAW DFT code. Each is under its method's name: the screened hybrid HSE06; DD-r²SCAN, which is r²SCAN with a share of 1/ε∞ = 0.205 of unscreened exact exchange; the middle-range hybrid HISS; or plain r²SCAN, whose gap is too narrow. The cell has 144 sites, on r²SCAN's lattice, with one mean-value k-point and smooth cutoffs centred on 510 eV (HSE06 and HISS) and 540 eV (DD-r²SCAN and r²SCAN). Each charge's start came from a search of many sites, shapes and spins in r²SCAN and HSE06, on an earlier build. HSE06 relaxed those starts. To find two states that a downhill path joins, one charge's structure is then given the other charge and relaxed. Each method relaxed both states at those spins, and followed each along the line through the minima, with closed shells kept unpolarised. Lower electronic states were searched for at both minima's structures, and not at the other points. The points take a looser SCF tolerance than the default, which moved a test's energy by under 0.2 meV. Where the carrier leaves its orbital on the defect, the difference of the two curves is extended as a straight line. Levels have Kumagai and Oba's correction (Phys. Rev. B 89, 195205), and count from that method's own band edges. The ions beyond the cell are added, as a second vibration that a point charge displaces, to the relaxation energies, Huang–Rhys factors, light, barriers and cross-sections. Cross-sections follow Alkauskas, Yan and Van de Walle (Phys. Rev. B 90, 075202), on each method's anharmonic curves. All take HSE06's electron–phonon coupling with the bands within 26 meV of the edge, uncorrected for the cell's charge, and a point charge's Sommerfeld factor at HSE06's harmonic mean mass. That analysis is by our own code. There is no spin–orbit coupling, dispersion term, vibrational entropy or narrowing of the gap by vibrations.", "lab_check": {"result": "This kind missed most of the marks that were set before it was compared with measurements. Only its levels passed. The figures are HSE06's, mostly for Si, Ge and GaN, and no gate oxide or silicon nitride was checked.", "levels": "Passed in HSE06 and DD-r²SCAN, and missed in the other two. 55 of 57 were found, and missed by 0.13 eV on average (10% of the gap), and by up to 0.67. DD-r²SCAN's missed by 0.13, HISS's by 0.18 and r²SCAN's by 0.28. Differences within a host missed by 0.14 eV, which is 90% of their mean size, though those over 0.2 eV had the right sign in 93% of pairs. The only three in oxides (Ga₂O₃ and ZnO) were all about 0.4 eV too shallow (34 to 71% of their depth). HSE06's gaps of GaN and AlN are 8% too narrow, and the other hybrids' 5 to 16% too wide. Oxides' gaps may be further off.", "relaxation_energies": "Missed. 20 were too large by 0.17 eV on average (53% of the measured mean), as an offset and not a factor, and the other hybrids' were larger still. In GaN about 0.07 eV of that comes from how the measured ones are defined. Changes within a host were good to 28%, and those over 0.1 eV had the right sign in 96% of pairs. Ten phonon energies were 37% too low, largely as they leave out the ions beyond the cell.", "light": "Missed. All 16 energies were too low, by 0.45 eV on average (17%; DD-r²SCAN's missed by 12% and HISS's by 11%) and by up to 1.3 in ZnO, though changes over 0.2 eV within a host all had the right sign. Ten widths in GaN were within 11% on average, but their order was unreliable.", "cross_sections": "Missed badly. 30 of 44 got a value. The 16 that release under three times their relaxation energy were off by a median factor of 10, and by up to 10⁵. The other 14 were off by a median factor of about 6,000, and by up to 10¹⁰ or more, nearly all too low, as were all 7 at attractive centres.", "barriers": "Missed. The cross-sections' own had a value for only 11, which missed by 0.02 eV on average, or as much as their size. Of the 16 classical barriers on the curves, 8 were under 0.1 eV, and the rest were 0.12 to 2.3 eV. So a high barrier or a small cross-section here doesn't show that the real capture is slow."}, "known_error": "A random sample, of 69 levels of 25 defects, was repeated in HSE06 in a cell about twice as large, at one k-point. In gaps over 2 eV the levels moved by 0.3% of the gap on average, the relaxation energies by 1.5% of their mean and the barriers by 5% of theirs. In narrower gaps those were 1.3%, 7% and 27%, the last mostly in a few cases. Cross-sections typically moved under twofold, but at worst by over 10⁵ (in Ge). By the later, fuller set of those repeats, about one in nine distances between the minima, and one in seven Huang–Rhys factors, moved by 10% or more. Searching 26 crossings in all coordinates changed their barriers by about 20% of their mean, and lowered 5 by over 0.1 eV. In a small cell, VASP's HSE06 repeated 172 sums of the two relaxation energies to 0.3% of their mean in the wider gaps, and to 0.5% in the narrower. In one more it ended in another electronic state, and was 55% higher. A barrier that rests on an extended curve is rough. Searching 61 defects again, with three times the random moves, found a lower state at 7 of their 183 stable charges (4%).", "definitions": "Q is the mass-weighted distance along the straight line from the higher charge's minimum (x = 0) to the lower's (x = 1). A charge's relaxation energy is its energy at the other's structure above its own minimum. Its phonon energy is from the cell's curvature along Q about that minimum, and its Huang–Rhys factor counts the phonons in its relaxation. A barrier on the curves is the least classical energy at which the two states meet, with the carrier at its band's edge. Tunnelling or a crossing off the line can make a real activation energy far lower, and a repulsive centre's field adds to it. Marcus's is (released − λ)²/4λ, for the mean relaxation energy λ, where the two are within twofold. A capture is inverted if it releases more than the final charge's relaxation energy. Light's energies are vertical ones, between the level and that band's edge. They're given where they lie in the gap and both charges keep the carrier on the defect, and don't show that it glows. A width is at half height, for a Gaussian. It takes one vibration along the line for all those in the cell, and so is narrower than they would give wherever soft and stiff ones both take part. A cross-section is for direct capture by many phonons alone, into one final structure, and is the coefficient over √(3kT/m), with the density-of-states mass. It leaves out capture through excited or hydrogen-like states, other vibrations, Auger capture and light, so a real one can be far larger. The carrier is taken to be in its band, though many oxides trap holes by themselves. A host's atom between the sites, with an empty site beside it, has sometimes just swung aside by about 1 Å, with its bonds whole. A small v is a vacancy.", "notes_with_values_in_HSE06_unless_they_name_another_method": ["In this host HSE06 traps a hole with no defect, about 0.35 eV from its band's edge. So a defect binds one only by as much as its level is deeper than that.", "Some of these results are doubtful; see the notes after them."], "band_gap_eV": {"HSE06": 5.62, "DD-r²SCAN": 6.33, "HISS": 6.49, "r²SCAN": 4.47}, "level_above_valence_band_eV": {"HSE06": 2.99, "DD-r²SCAN": 3.26, "HISS": 3.35, "r²SCAN": 2.33}, "distance_between_the_minima_u½Å": {"HSE06": 1.95, "DD-r²SCAN": 1.91, "HISS": 1.93, "r²SCAN": 1.85}, "longest_move_of_an_atom_Å": {"HSE06": 0.12, "DD-r²SCAN": 0.12, "HISS": 0.12, "r²SCAN": 0.12}, "part_of_each_relaxation_energy_from_ions_beyond_the_cell_eV": 0.29, "states": [{"charge": 2, "net_spin_μB": 0, "structure_in_HSE06": "One W lies on a 7-fold site of Hf, with 7 O at 1.83 to 2.14 Å. One O lies 0.72 Å from a 3-fold site of O, with 1 O at 1.40 Å, 2 Zr at 2.11 to 2.14 Å and 1 Hf at 2.74 Å. Those two atoms are 2.97 Å apart. Of the host's other atoms, these have drawn apart: Zr–O from 2.16 to 2.86 Å.", "relaxation_energy_eV": {"HSE06": 0.99, "DD-r²SCAN": 1.02, "HISS": 1.08, "r²SCAN": 0.93}, "phonon_energy_meV": {"HSE06": 41, "DD-r²SCAN": 42, "HISS": 43, "r²SCAN": 41}, "Huang_Rhys_factor": {"HSE06": 21.0, "DD-r²SCAN": 21.0, "HISS": 22.0, "r²SCAN": 19.0}}, {"charge": 1, "net_spin_μB": 1, "structure_in_HSE06": "One W lies on a 7-fold site of Hf, with 7 O at 1.92 to 2.17 Å. Those two atoms are 1.97 Å apart. Of the host's other atoms, these have drawn together: Hf–O from 3.44 to 2.76 Å.", "relaxation_energy_eV": {"HSE06": 1.01, "DD-r²SCAN": 1.04, "HISS": 1.11, "r²SCAN": 0.93}, "phonon_energy_meV": {"HSE06": 40, "DD-r²SCAN": 41, "HISS": 42, "r²SCAN": 39}, "Huang_Rhys_factor": {"HSE06": 22.0, "DD-r²SCAN": 22.0, "HISS": 23.0, "r²SCAN": 20.0}}], "electron_capture": {"reaction": "W_Hf–O_i(+2) + e⁻ → W_Hf–O_i(+1)", "centre": "attractive", "energy_released_eV": {"HSE06": 2.63, "DD-r²SCAN": 3.07, "HISS": 3.14, "r²SCAN": 2.14}, "barrier_rests_on_an_extended_curve_in": "HSE06, DD-r²SCAN, HISS and r²SCAN", "Marcus's_barrier_eV": {"HSE06": 0.66, "DD-r²SCAN": 1.01, "HISS": 0.96, "r²SCAN": 0.4}, "emitted_light_eV": {"HSE06": 1.61, "DD-r²SCAN": 2.03, "HISS": 2.04, "r²SCAN": 1.21}, "its_width_at_0_K_eV": {"HSE06": 0.54, "DD-r²SCAN": 0.55, "HISS": 0.57, "r²SCAN": 0.52}, "absorbed_light_that_frees_the_carrier_eV": {"HSE06": 3.62, "DD-r²SCAN": 4.09, "HISS": 4.22, "r²SCAN": 3.07}, "doubts_on_the_cross_section": "An attractive centre often captures much faster through its hydrogen-like states.", "direct_multiphonon_cross_section_at_300_K_cm²": {"HSE06": 1.1e-19, "DD-r²SCAN": 2.4e-22, "HISS": 5.6e-22, "r²SCAN": 1.2e-17}, "its_range_among_the_hybrids_in_decades": 2.7, "in_HSE06": {"coupling_eV_per_u½Å": 0.022, "coupling_taken_at": "W_Hf–O_i(+1)", "Sommerfeld_factor_at_300_K": 18.0, "coefficient_at_300_K_cm³_per_s": 9.9e-13, "cross_section_cm²": {"150 K": 3.3e-20, "450 K": 6.3e-19}, "its_activation_energy_near_300_K_eV": 0.09}}, "hole_capture": {"reaction": "W_Hf–O_i(+1) + h⁺ → W_Hf–O_i(+2)", "centre": "repulsive", "energy_released_eV": {"HSE06": 2.99, "DD-r²SCAN": 3.26, "HISS": 3.35, "r²SCAN": 2.33}, "Marcus's_barrier_eV": {"HSE06": 0.98, "DD-r²SCAN": 1.21, "HISS": 1.17, "r²SCAN": 0.53}, "emitted_light_eV": {"HSE06": 2.0, "DD-r²SCAN": 2.24, "HISS": 2.28, "r²SCAN": 1.4}, "its_width_at_0_K_eV": {"HSE06": 0.53, "DD-r²SCAN": 0.54, "HISS": 0.55, "r²SCAN": 0.51}, "absorbed_light_that_frees_the_carrier_eV": {"HSE06": 4.01, "DD-r²SCAN": 4.3, "HISS": 4.46, "r²SCAN": 3.26}, "doubts_on_the_cross_section": "In HSE06 the capture releases over three times its relaxation energy, where one vibration gives far too little, and other routes usually take over.", "direct_multiphonon_cross_section_at_300_K_cm²": {"HSE06": "under 1e-24", "DD-r²SCAN": "under 1e-24", "HISS": "under 1e-24", "r²SCAN": 9.8e-23}, "in_HSE06": {"coupling_eV_per_u½Å": 0.0072, "coupling_taken_at": "W_Hf–O_i(+2)", "Sommerfeld_factor_at_300_K": 0.016}}, "agreement_between_methods": {"the_level_lies": {"in the gap's upper half": "HSE06, DD-r²SCAN, HISS and r²SCAN"}, "the_lower_barrier_on_the_curves_is": {"the electron's": "HSE06, DD-r²SCAN, HISS and r²SCAN"}, "the_electron's_capture_is": {"inverted": "HSE06, DD-r²SCAN, HISS and r²SCAN"}, "the_hole's_capture_is": {"inverted": "HSE06, DD-r²SCAN, HISS and r²SCAN"}, "range_of_λ_among_the_hybrids_as_percent_of_its_mean": 8}, "atoms_in_HSE06": {"orbital_that_takes_the_carrier": "By Löwdin's projections at x = 0.5 and one k-point, which can make like atoms differ, it has 64% on W1 (mostly d) and 7% on O3 (mostly p), and 1% on the half of the atoms that is furthest from the defect.", "bonds_and_near_distances_that_change_most_Å_from_+2_to_+1": ["O3–Hf3 2.418 → 2.266", "Hf2–O4 2.406 → 2.294", "Zr3–O5 2.507 → 2.403", "O4–W1 1.901 → 1.999", "O5–W1 1.927 → 2.025", "Hf1–O5 2.374 → 2.284"], "columns": "atom | place at x = 0, in Å from the defect's middle | move to x = 1, in Å | moments at x = 0 and 1, in μB | Bader charges likewise", "nearest_atoms": ["O2 | 0.10 0.89 0.03 | 0.04 0.04 -0.02 | 0.00 0.01 | -0.67 -0.68", "O3 | -1.08 1.01 -1.98 | -0.10 0.07 -0.02 | 0.00 0.04 | -1.17 -1.27", "O4 | 0.70 -1.74 -2.44 | 0.08 -0.04 0.01 | 0.00 0.04 | -1.26 -1.32", "O5 | -1.43 -1.29 -0.04 | -0.10 -0.03 0.02 | 0.00 0.03 | -1.27 -1.32", "Zr1 | -0.64 2.40 1.47 | 0.00 0.00 0.00 | 0.00 0.00 | 2.74 2.73", "O8 | 1.03 -1.52 -0.01 | -0.01 -0.05 0.03 | 0.00 0.02 | -1.34 -1.35", "Zr2 | 2.20 -0.42 1.46 | -0.02 -0.01 -0.01 | 0.00 0.00 | 2.74 2.73", "O9 | 1.60 0.53 3.37 | 0.00 -0.01 0.00 | 0.00 0.00 | -1.35 -1.36", "O11 | 0.87 -1.81 2.63 | -0.01 0.00 0.00 | 0.00 0.00 | -1.39 -1.39", "Hf1 | -2.88 -2.78 -1.18 | 0.01 0.02 0.01 | 0.00 0.01 | 2.78 2.78", "Hf2 | 2.43 -2.78 -1.13 | -0.02 0.01 -0.02 | 0.00 0.01 | 2.79 2.79", "Zr3 | -3.23 -0.33 1.41 | 0.02 -0.03 -0.03 | 0.00 0.00 | 2.74 2.74", "Hf3 | -2.93 2.31 -1.11 | 0.04 -0.02 -0.02 | 0.00 0.01 | 2.79 2.79"]}, "curves_in_HSE06": {"columns": "x | Q in u½Å | the cell's energy in eV above its own minimum, of W_Hf–O_i(+2) | of W_Hf–O_i(+1). Brackets mark a point that the curve leaves out, as one charge's electrons are changing their state there or before it, and a dash one that wasn't obtained.", "points": ["-1.76 | -3.42 | 2.615 | –", "-1.31 | -2.56 | 1.413 | –", "-0.88 | -1.71 | 0.611 | (2.549)", "-0.44 | -0.85 | 0.147 | 1.513", "0.00 | 0.00 | 0.000 | 0.729", "0.25 | 0.49 | 0.046 | 0.408", "0.50 | 0.97 | 0.182 | 0.180", "0.75 | 1.46 | 0.403 | 0.045", "1.00 | 1.95 | 0.708 | 0.000", "1.44 | 2.80 | 1.439 | 0.138", "1.92 | 3.73 | 2.502 | 0.599", "2.41 | 4.68 | 3.865 | 1.402", "2.91 | 5.67 | 5.578 | 2.607"]}, "host_crystal": {"primitive_cell_Å": ["0.0000 5.0511 0.0000", "-0.0077 0.0000 5.0781", "5.2654 0.0000 -0.0080"], "supercell_matrix": [[-2, 1, -1], [1, -2, -1], [-1, -2, 1]], "nearest_image_Å": 12.5, "means_over_directions_in_r²SCAN": {"optical_permittivity": 4.88, "static_permittivity": 23.6, "mean_longitudinal_optical_phonon_meV": 83}, "masses_of_one_band_and_valley_in_HSE06": {"electron": {"density_of_states": 1.8, "harmonic_mean": 1.8}, "hole": {"density_of_states": 2.5, "harmonic_mean": 1.7}}}, "notes_on_the_results": {"notes_with_values_in_HSE06_unless_they_name_another_method": ["This W_Hf–O_i(+1) lies 0.53 eV above the lowest that was found at that charge, and so is metastable. The level between the two charges' lowest states is at 2.47 eV from the valence band's edge.", "W_Hf–O_i(+1) is never the lowest charge (a negative U), by at least 0.59 eV: +2 and 0 are equal at 1.88 eV from the valence band's edge."]}, "run_times": ["HSE06 relaxation and search for lower electronic states in our DFT code, 4 runs (145 atoms): 29 to 68 s each on one H100.", "HSE06 in our DFT code: both charges' relaxations, the points of both curves, and the searches for lower electronic states (145 atoms): 254 s on one H100.", "HSE06 relaxation of the perfect supercell, and band edges in the primitive cell, in our DFT code (144 atoms): 24 s on one H200.", "HSE06 electron–phonon couplings with the band edges in our DFT code (145 atoms): 145 s on one H100.", "DD-r²SCAN in our DFT code: both charges' relaxations, the points of both curves, and the searches for lower electronic states (145 atoms): 309 s on one H100.", "DD-r²SCAN relaxation of the perfect supercell, and band edges in the primitive cell, in our DFT code (144 atoms): 24 s on one H200.", "HISS in our DFT code: both charges' relaxations, the points of both curves, and the searches for lower electronic states (145 atoms): 314 s on one H100.", "HISS relaxation of the perfect supercell, and band edges in the primitive cell, in our DFT code (144 atoms): 34 s on one H200.", "r²SCAN in our DFT code: both charges' relaxations, the points of both curves, and the searches for lower electronic states (145 atoms): 1,312 s on 32 vCPUs (AMD EPYC 9755).", "r²SCAN relaxation of the perfect supercell, and band edges in the primitive cell, in our DFT code (144 atoms): 17 s on 32 vCPUs (AMD EPYC)."]}